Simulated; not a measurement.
{"formula": "La2ZnSi3", "space_group": "P-6m2", "property": "optical response and colour of a metal", "method": {"name": "r²SCAN", "program": "dft", "known_error": "In our tests on 21 metals, its reflectance near 633 nm missed the measured one by 4 percentage points in the median, but by 19 to 28 in copper, TiN and AuAl₂, and in an earlier test by 38 in VN."}, "notes": ["The spectrum is that of independent particles, without local fields or spin–orbit coupling. The free electrons' damping isn't calculated, but taken as 0.1 eV. The transitions between bands are smeared by 0.1 eV, and their lifetimes, which would smooth peaks and dips, are left out.", "A reflectance is a flat surface's at normal incidence, and the colour is that of its mirror reflection in daylight. They and ε are means over polarisations. The film is free-standing and has that mean ε, and the sunlight is AM1.5G. The sphere is far smaller than the wavelength, and a value for a range is a mean over photon energy.", "r²SCAN misplaces the f levels of La, so the transitions from or to them are unreliable.", "The lowest plasmon is taken as the first energy at which ε₁ rises through zero with an ε₂ under 2, or under 5 if that zero is sharp. The strongest peak of energy loss can lie far higher. Over 8 eV ε₁ often grazes zero, so the plasmon can be many eV wide, and another zero could have counted. Its energy hasn't been tested against measurement."], "values": {"unscreened_plasma_energy_of_free_electrons_eV": 2.98, "least_unscreened_plasma_energy_over_polarisations_eV": 1.84, "polarisation_of_plasmon_and_onset": "across c", "lowest_plasmon_eV": 13.88, "interband_onset_eV": null, "reflectance_percent": {"450 nm": 50, "550 nm": 51, "633 nm": 54, "650 nm": 54}, "permittivity_at_633_nm": {"ε1": -0.56, "ε2": 20}, "interband_ε2": {"0.5 eV": 84, "0.75 eV": 53, "1 eV": 28, "1.25 eV": 24, "1.5 eV": 20, "2 eV": 19, "3 eV": 12, "5 eV": 9.3}, "plasmonic_quality_−ε1/ε2_at_633_nm": 0.03, "colour_CIELAB": {"L*": 77, "a*": 1, "b*": 1, "C*": 1}, "sunlight_absorbed_by_an_opaque_piece_percent": 43, "daylight_through_a_10_nm_film_percent": 26, "width_of_hyperbolic_range_eV": 0.0, "absorption_of_a_small_sphere_in_water_um2_per_um3": {"400 to 700 nm": 16, "700 to 1350 nm": 5.4}, "mean_interband_ε2_from_800_to_2500_nm": 38}, "structure": {"cell": {"a": 4.173, "c": 8.735}, "sites": [["La", "2g", 0, 0, 0.2566], ["Zn", "1c", "1/3", "2/3", 0], ["Si", "1d", "1/3", "2/3", 0.5], ["Si", "1e", "2/3", "1/3", 0], ["Si", "1f", "2/3", "1/3", 0.5]], "relaxed_in": "r²SCAN", "starting_structure": "a calculated one, made by putting other elements into a structure from the Materials Project or the Crystallography Open Database and relaxing it with the learned potential PET-OMat"}, "ground_state": {"method": "r²SCAN", "program": "dft", "energy_above_hull_meV_per_atom": 7, "magnetic_order": "none"}, "notes_on_the_results": {"notes": ["The free electrons' plasma energy is 2.98 eV (3.4 across c and 1.8 along c). The plasmon is given for light polarised across c, where the crystal conducts best. That polarisation's ε₁ first rises through zero at 2.06 eV, but with an ε₂ of 15 that is too damped to count as a plasmon. The lowest zero that is sharp, or has little loss, is the plasmon at 13.88 eV.", "For light polarised across c, the ε₂ of the transitions between bands is already over 1 at 0.3 eV, the lowest energy that is looked at, so no onset is given. A clear window, in which it stays under 1 just above the plasmon, is looked for only where the plasmon lies under 5 eV.", "At 633 nm, by axis, ε is −1.5 + 15i across c and 1.3 + 29i along c. Depending on the polarisation, it reflects 51% across c and 59% along c, a contrast of 8 points.", "The absorption of a small sphere of it in water has no strong, clear peak between 0.5 and 5 eV, but rises to 57 μm² per μm³ by 5 eV. The sphere's plasmon needs ε₁ near −3.5 and a small ε₂.", "From 2.89 eV to 4.83 eV, ε₁ is negative for one polarisation and positive for another, and that is the widest of several such stretches. But to count as hyperbolic it has to be larger in size than ε₂ in both, and no such range is 0.05 eV wide. Within that stretch it comes nearest at 3.64 eV, where ε is −2.9 + 11i across c and 3.3 + 9.4i along c.", "The remaining notes are on the crystal's structure and ground state.", "The crystal lies 7 meV per atom above another structure of this formula, one from Alexandria in space group Fmmm."]}, "run_times": {"this_property": ["r²SCAN single point with independent-particle optics (6 atoms, 605 k-points, 62 empty bands, k·p interpolation between the k-points): 20 min on 4 vCPUs (AMD EPYC)."]}}